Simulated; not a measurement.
{"formula": "CuS", "space_group": "P6_3/mmc", "property": "relaxed structure and ground state", "method": {"name": "vdW-DF3-opt2", "program": "VASP 6.6.1", "in_general": "The crystal is relaxed with density functional theory in VASP, a plane-wave PAW code, using vdW-DF3-opt2, a nonlocal van der Waals functional, with spin. DFT starts from a learned potential's guess (PET-MAD or PET-OMat) where that lies near the starting structure, and from the starting structure too where the guess goes far. A few collinear magnetic orders are tried wherever a moment survives, and the relaxation keeps the starting symmetry unless such an order lowers it. All this is at 0 K, for perfectly ordered crystals, without zero-point energy, spin–orbit coupling or a Hubbard U. VASP gives the energies, forces and stresses, and our own optimiser moves the atoms and the cell, with the stress corrected for the finite cutoff."}, "structure": {"cell": {"a": 3.782, "c": 16.372}, "sites": [["Cu", "2c", "1/3", "2/3", 0.25], ["Cu", "4f", "1/3", "2/3", 0.6067], ["S", "2d", "1/3", "2/3", 0.75], ["S", "4e", 0, 0, 0.0647]], "relaxed_in": "vdW-DF3-opt2", "starting_structure": "a measured one from the Crystallography Open Database", "before_relaxation": {"space_group": "P6_3/mmc", "cell": {"a": 3.796, "c": 16.382}, "sites": [["Cu", "2c", "1/3", "2/3", 0.25], ["Cu", "4f", "1/3", "2/3", 0.6072], ["S", "2d", "1/3", "2/3", 0.75], ["S", "4e", 0, 0, 0.0637]]}}, "values": {"volume_Å3_per_atom": 16.9, "density_g_per_cm3": 4.7, "formation_energy_eV_per_atom": -0.249, "band_gap_eV": 0.0, "magnetic_order": "none"}, "measured": ["Measured at an unlisted temperature: a = 3.796 Å and c = 16.382 Å (Ohmasa et al., Mineralogical Journal, 1977; COD 9009723). The relaxed volume is 0.8% smaller. In the measured cell, the relaxed fractional coordinates put every atom within 0.02 Å of its measured place."], "notes_on_the_results": {"notes": ["Relaxed CuS: space group P6_3/mmc, 12 atoms in the primitive cell, 16.90 Å³ per atom, 4.70 g/cm³", "Neighbours: Cu1 has 3 S at 2.18 Å [CuS₃ trigonal plane]. Cu2 has 4 S (3 at 2.29 and 1 at 2.35 Å) [CuS₄ tetrahedron]. S1 has 5 Cu (3 at 2.18 and 2 at 2.35 Å). S2 has 1 S at 2.12 Å and 3 Cu at 2.29 Å. The shortest Cu–Cu distance is 3.20 Å.", "Formation energy: −0.249 eV per atom, from fcc Cu (space group Fm-3m) and orthorhombic S₈ (space group Fddd).", "Magnetism: no moments. No lower state came from starting with parallel spins.", "Band gap (vdW-DF3-opt2): none, so it is a metal. Its electrons could fill whole bands, but these overlap the next by at least 1.64 eV. The density of states at the Fermi level, averaged over about 0.1 eV, is 0.29 per eV per atom."]}, "run_times": {"this_calculation": ["VASP, vdW-DF3-opt2 single point, 4 runs (12 atoms): from 54 s (162 k-points, light settings) to 1.8 min (162 k-points, spin-polarised, light settings) on 16 vCPUs, summing to 5.1 min.", "The learned potential PET-OMat, finite-difference Hessian to precondition DFT's relaxation (12 atoms): 11 s on 4 vCPUs (Intel Xeon).", "VASP, vdW-DF3-opt2 relaxation (12 atoms, 128 k-points, 3 steps): 3.2 min on 16 vCPUs (Intel Xeon).", "VASP, vdW-DF3-opt2 single point with band energies (12 atoms, 363 k-points, bands at 78 k-points): 2.2 min on 16 vCPUs (Intel Xeon).", "Together these used 2.8 vCPU-hours."]}}